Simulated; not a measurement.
{"formula": "C20H20N2O6", "space_group": "P-1", "property": "Bader charges", "method": {"name": "r²SCAN+rVV10, with Bader's analysis of the density", "program": "our DFT code", "known_error": "In our tests on over 100 crystals, our DFT code's and VASP's mean charges of an element differed by 0.01 e in the median, and by about 0.3 e at most, in perchlorates, where our DFT code's match a calculation with all the electrons."}, "notes": ["Sites are numbered by element in the order of the structure's list, and are given only where an element's atoms differ by 0.05 e or more.", "A Bader charge is not an oxidation state: in a salt it's usually smaller, and in an alloy it also counts how the atoms share the space.", "Our own script averages the atoms' charges, and gives any maximum of the density on a bond between two like atoms of a non-metal or metalloid to those atoms.", "The remaining notes are on the crystal's structure and ground state.", "In a crystal of molecules, the gap in r²SCAN+rVV10 was typically 35 to 45% narrower than by G₀W₀ in our tests."], "values": {"mean_charges_e": {"C": 0.37, "H": 0.13, "O": -1.22, "N": -1.34}, "charges_of_unlike_sites_e": {"C1": 0.54, "C2": 0.02, "C3": -0.02, "C4": -0.01, "C5": 0.52, "C6": 0.53, "C7": -0.01, "C8": -0.04, "C9": 0.45, "C10": 1.7, "H1": 0.12, "H2": 0.03, "H3": 0.09, "H4": 0.12, "H5": 0.07, "H6": 0.09, "H7": 0.06, "H8": 0.62, "H9": 0.06, "H10": 0.06, "O1": -1.17, "O2": -1.24, "O3": -1.25}, "mean_basin_volumes_Å3": {"C": 9.2, "H": 5.4, "O": 15.7, "N": 13.4}}, "structure": {"cell": {"a": 3.669, "b": 10.542, "c": 10.846, "alpha": 99.23, "beta": 92.89, "gamma": 92.78}, "sites": [["C", "2i", -0.0058, 0.259, 0.1348], ["C", "2i", 0.0019, 0.1275, 0.0642], ["C", "2i", 0.0362, 0.501, 0.7221], ["C", "2i", 0.1012, 0.9766, 0.8779], ["C", "2i", 0.105, 0.1028, 0.9398], ["C", "2i", 0.1002, 0.3953, 0.3254], ["C", "2i", 0.1441, 0.6406, 0.9193], ["C", "2i", 0.1619, 0.5204, 0.847], ["C", "2i", 0.35, 0.1799, 0.7646], ["C", "2i", 0.4078, 0.8367, 0.5248], ["H", "2i", -0.038, 0.5914, 0.338], ["H", "2i", 0.1297, 0.1419, 0.6946], ["H", "2i", 0.1901, 0.9565, 0.7836], ["H", "2i", 0.2083, 0.4038, 0.4215], ["H", "2i", 0.2714, 0.4423, 0.8886], ["H", "2i", 0.2429, 0.659, 0.0162], ["H", "2i", 0.2801, 0.9109, 0.4788], ["H", "2i", 0.2766, 0.1839, 0.3241], ["H", "2i", 0.4614, 0.2713, 0.7443], ["H", "2i", 0.4369, 0.8891, 0.239], ["O", "2i", 0.2156, 0.2056, 0.8865], ["O", "2i", 0.363, 0.7226, 0.4827], ["O", "2i", 0.3937, 0.1121, 0.3742], ["N", "2i", 0.1123, 0.2787, 0.2565]], "relaxed_in": "r²SCAN+rVV10", "starting_structure": "a measured one from the Crystallography Open Database"}, "ground_state": {"method": "r²SCAN+rVV10", "program": "our DFT code", "energy_above_hull_meV_per_atom": 215, "magnetic_order": "none"}, "notes_on_the_results": {"notes": ["The remaining notes are on the crystal's structure and ground state.", "Its volume ends 6% smaller than in the measured structure from which it began. The calculation leaves out thermal and zero-point expansion."]}, "run_times": {"this_property": ["Our DFT code, r²SCAN+rVV10 single point with Bader charges (48 atoms, 108 k-points): 29 s on 16 vCPUs (AMD EPYC)."]}}